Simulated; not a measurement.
{"formula": "Sc5ZrCo4", "space_group": "P4/mmm", "property": "magnetic ground state among collinear orders", "method": {"name": "r²SCAN", "program": "dft", "known_error": "On metals of V to Ni other than oxides and halides in our tests, it told rightly whether a magnet has a net moment or is an antiferromagnet in 82 of 96, made strong magnets' net moments 14% too large on average, and gave moments to 13 of 22 that have no magnetic order. Its competing phases and elements may have used any of our builds. Put on one zero, their energies agreed within 0.13 meV per atom in nine of ten, but about one magnetic run in fifty ended in another state."}, "notes": ["The moments are spins alone, and a site's is that within a sphere whose radius is about 0.4 of its atom's shortest bond.", "A label such as Sc1 counts that element's sites, in the structure's order.", "r²SCAN puts the magnetic metals Cr, Fe and Co too low in energy beside many of their compounds, so one that has been made can seem unstable, most of all where that element is among its competing phases.", "Plain r²SCAN's moments in the antiferromagnetic metals that we tested were about right where the measured ones are large, but 1 to 2 μB too high where those are about 2 μB or less. Plain r²SCAN also gives moments, small or large, to many metals that have no magnetic order."], "caution": "Some of these results are doubtful; see the notes after them.", "structure": {"cell": {"a": 3.156, "c": 17.268}, "sites": [["Sc", "1a", 0, 0, 0], ["Sc", "2g", 0, 0, 0.1814], ["Sc", "2g", 0, 0, 0.3615], ["Zr", "1d", 0.5, 0.5, 0.5], ["Co", "2h", 0.5, 0.5, 0.0917], ["Co", "2h", 0.5, 0.5, 0.2752]], "relaxed_in": "r²SCAN", "starting_structure": "a calculated one from the Alexandria database"}, "values": {"magnetic_order": "antiferromagnetic", "kind_of_order_is_decided_in_this_method": true, "net_moment_μB_per_formula_unit": 0.0, "site_moments_μB": {"Sc1": [0.4, -0.4], "Sc2": [0.37, -0.37], "Sc3": [0.11, -0.11], "Co1": [1.17, -1.17], "Co2": [1.23, -1.23]}, "list_of_orders": [{"order": "the ground state's order (spins opposed in none of the Co2–Co2 pairs at 3.15 Å, none of the Co1–Co1 pairs at 3.16 Å, none of the Co1–Co2 pairs at 3.18 Å and all of the Co2–Co2 pairs at 7.81 Å)", "energy_meV_per_magnetic_atom": -4.1}, {"order": "parallel spins", "energy_meV_per_magnetic_atom": 0}, {"order": "spins opposed in none of the Co2–Co2 pairs at 3.15 Å, 1/5 of the Co1–Co1 pairs at 3.16 Å, none of the Co1–Co2 pairs at 3.18 Å and all of the Co2–Co2 pairs at 7.81 Å", "energy_meV_per_magnetic_atom": 12.2}, {"order": "spins opposed in all of the Co2–Co2 pairs at 3.15 Å, 4/5 of the Co1–Co1 pairs at 3.16 Å, none of the Co1–Co2 pairs at 3.18 Å and none of the Co2–Co2 pairs at 7.81 Å", "energy_meV_per_magnetic_atom": 101}]}, "ground_state": {"method": "r²SCAN", "program": "dft", "energy_above_hull_meV_per_atom": 35}, "notes_on_the_results": {"notes": ["By their coarse meshes of k-points, the list's energies can be several meV off.", "Spins are parallel out to 7.74 Å, and opposed in all of the Co2–Co2 pairs at 7.76 Å and in all at 8.38 Å.", "This is the lowest state found from 29 collinear starts. The list's distances and energies, per Co, are from rougher runs with fewer k-points, on the structure relaxed from parallel spins. With the two compared states relaxed and with the full k-points, this state lies 4.7 meV per Co below parallel spins. The list leaves out further states, from +14.9 up."]}}